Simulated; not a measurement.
{"formula": "TiPtSi", "space_group": "Pnma", "property": "phonon-limited electrical resistivity", "method": {"name": "An attempt at harmonic phonons and their coupling to the electrons by linear response in PBEsol, with spin–orbit coupling, and then at the Boltzmann equation, whose result our own script scales to the converged plasma energy", "program": "dft"}, "notes": ["The second relaxation has no spin–orbit coupling.", "It's in PBEsol since we don't run r²SCAN's linear response with spin–orbit coupling."], "caution": "Some of these results are doubtful; see the notes after them.", "values": {"resistivity_300K_microohm_cm": null}, "structure": {"cell": {"a": 6.352, "b": 3.792, "c": 7.346}, "sites": [["Ti", "4c", 0.0267, 0.25, 0.1739], ["Pt", "4c", 0.1478, 0.25, 0.5657], ["Si", "4c", 0.258, 0.25, 0.8763]], "relaxed_in": "r²SCAN", "starting_structure": "a calculated one from the Materials Project"}, "ground_state": {"method": "r²SCAN", "program": "dft", "energy_above_hull_meV_per_atom": 0, "magnetic_order": "none"}, "notes_on_the_results": {"notes": ["No value is given. It is a semimetal or a poor metal, with a plasma energy of 1.0 eV in PBEsol, whose few carriers depend too much on the functional and the mesh.", "The run's numbers follow all the same. They may be far off.", "The DFT code relaxed the crystal again in PBEsol, where its volume is 1.4% smaller. Linear response gave its harmonic phonons and their coupling to the electrons, with spin–orbit coupling, on a mesh that stands for a supercell 11 Å wide. The electrons' smearing of 0.4 eV, with which the phonons were calculated, can hide a weak charge-density wave. For the sums over the Fermi surface, the phonons and their coupling were interpolated onto a much denser mesh.", "By the Boltzmann equation, phonons give a perfect crystal 81.3 μΩ cm at 300 K, as the inverse of its mean conductivity. It is 119 along a, 58.8 along b and 87.2 along c.", "Carriers, in PBEsol: a plasma energy of 1.03 eV, 0.15 states per eV per atom at the Fermi level, and a root mean square speed of 0.20 × 10⁶ m/s. The plasma energy is a root mean square over directions. It is 0.880 along a, 1.18 along b and 0.998 along c.", "Scattering: λ = 0.08, and λ_tr = 0.08 with each collision counted by how much it turns the current. Half of λ_tr comes from phonons under 22.4 meV. The lifetime, by Drude's formula, is 57.2 fs.", "In μΩ cm, the resistivity is 1207 λ_tr over the square of the plasma energy in eV, times 0.92 for how fully 300 K excites the phonons, and times 0.92 for the rest: the current favours the states that scatter least, and the bands change within kT of the Fermi level. With only the temperature and the phonons' excitation changed, as in Ziman's formula, it rises by 0.383% per K at 300 K, and falls to 10.5 μΩ cm at 77 K, where that formula errs high. Half of the resistivity at 77 K comes from phonons under 14.7 meV.", "The mean free path, weighted by the current, is 13.7 nm. A square wire 8 nm wide along b, the best of three directions at right angles, would have 130 μΩ cm, if its walls scatter every electron diffusely. Wires in other directions may differ: in our two tests on cubic metals, they gave up to 7% more in NiAl, and about twice as much in ReO₃.", "By Drude's formula, the resistivity is scaled from the plasma energy on the Fermi surface's mesh to the converged one. The mean free path isn't scaled, and its change with the mesh isn't given. With an eighth of the points on the mesh for the Fermi surface, the resistivity comes out 1% lower, and the wire's differs by 1%. The full mesh's density of states is within 3% of the converged one. The phonons' own mesh wasn't refined. At q = (0, 0, 0.5), q = (0, 0.5, 0), q = (0, 0.5, 0.5), q = (0.5, 0, 0.5), q = (0.5, 0.5, 0) and q = (0.5, 0.5, 0.5) in the reciprocal axes of the cell that is given, where a distortion would double the primitive cell, the phonons are merely interpolated, so an instability there could be missed.", "The remaining notes are on the crystal's structure and ground state.", "The ground state's bands, in r²SCAN, touch or overlap only slightly, and that functional can close a real gap."], "on_the_method": {"known_error": "In our tests on 16 heavy metals it gave 0.6 to 1.3 times the measured resistivities, and typically 0.85 times. Those runs had passed the checks that this one failed."}}, "run_times": {"this_property": ["PBEsol single point, 2 runs (12 atoms): 7 s (54 k-points) and 23 s (500 k-points) on 4 vCPUs (Intel Xeon).", "PBEsol relaxation (12 atoms, 224 k-points, 6 steps): 11 s on 16 vCPUs (Intel Xeon).", "PBEsol+SOC DFPT electron–phonon coupling with its ground state, Boltzmann resistivity and Eliashberg equations (12 atoms, 324 k-points, 12-point q-mesh, 6,144-point fine k- and q-mesh): 2.6 h on 60 vCPUs (AMD EPYC).", "Together these used 155 vCPU-hours."]}}